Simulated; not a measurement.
{"formula": "ZrTaVO6", "space_group": "P4_2nm", "property": "band gap", "method": {"name": "HSE06, without phonons or spin–orbit coupling, but for the values that name the coupling", "program": "dft", "known_error": "In our tests on seven magnetic oxides of Ti or V, HSE06's gap was 0.9 to 2.2 eV wider than the measured one."}, "notes": ["Whether the gap is direct is judged in the zone of the magnetic cell, which is twice as large as the crystal's primitive cell and folds its bands.", "Excitations within a partly filled d shell can absorb light far below this gap.", "That is with the moments along c, and is only an estimate, since a magnet's band edges may be other states in the two methods.", "The remaining notes are on the crystal's structure and ground state.", "r²SCAN+U can choose the wrong magnetic order, or give one to a crystal that really has none."], "caution": "The crystal's structure or ground state is in some doubt; see the notes after the results.", "structure": {"cell": {"a": 4.743, "c": 9.355}, "sites": [["Zr", "2a", 0, 0, 0], ["Ta", "2a", 0, 0, 0.3367], ["V", "2a", 0, 0, 0.67], ["O", "4c", 0.1898, 0.1898, 0.4998], ["O", "4c", 0.1983, 0.1983, 0.1783], ["O", "4c", 0.2034, 0.2034, 0.8324]], "relaxed_in": "r²SCAN+U (U = 1 eV on V)", "starting_structure": "a calculated one from the Alexandria database"}, "values": {"band_gap_eV": 3.0, "gap_type": "direct", "least_direct_gap_eV": 3.0, "band_gap_with_spin_orbit_eV": 2.99, "sizes_of_the_largest_moments_within_atomic_spheres_μB": {"V": 1.56}}, "ground_state": {"method": "r²SCAN+U", "program": "dft", "energy_above_hull_meV_per_atom": 35, "band_gap_eV": 1.51, "band_gap_with_spin_orbit_eV": 1.5, "magnetic_order": "antiferromagnetic", "kind_of_order_is_decided_in_this_method": false}, "notes_on_the_results": {"notes": ["The gap with spin–orbit coupling is HSE06's, less the 0.01 eV that the coupling takes from the gap in r²SCAN+U on this structure.", "The remaining notes are on the crystal's structure and ground state.", "The magnetic order is undecided, since the lowest states are too close to rank with confidence.", "The gap depends on the order: in r²SCAN+U and on the same k-points, another state, with a net moment of 2.0 μB per formula unit, has a gap that is 0.09 eV narrower."]}, "run_times": {"this_property": ["HSE06 single point with band energies (36 atoms, 45 k-points, bands at 7 k-points, spin-polarised): 4.1 min on 32 vCPUs (AMD EPYC)."]}}